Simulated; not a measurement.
{"formula": "La2Cu2O5", "space_group": "Cc", "property": "Bader charges", "method": {"name": "r²SCAN+U (U = 3 eV on Cu), with Bader's analysis of the density", "program": "our DFT code", "known_error": "In our tests on over 100 crystals, our DFT code's and VASP's mean charges of an element differed by 0.01 e in the median, and by about 0.3 e at most, in perchlorates, where our DFT code's match a calculation with all the electrons."}, "notes": ["Sites are numbered by element in the order of the structure's list, and are given only where an element's atoms differ by 0.05 e or more.", "A Bader charge is not an oxidation state: in a salt it's usually smaller, and in an alloy it also counts how the atoms share the space.", "Our own script averages the atoms' charges, and gives any maximum of the density on a bond between two like atoms of a non-metal or metalloid to those atoms.", "The remaining notes are on the crystal's structure and ground state.", "In our tests on ten oxides and oxychlorides of divalent Cu, the gap in r²SCAN with a U missed measured ones by 0.4 eV on average, and was from 1.0 too narrow to 0.4 too wide.", "r²SCAN+U can choose the wrong magnetic order, or give one to a crystal that really has none.", "With a U, an order of the d orbitals can distort a crystal far more than it really does."], "caution": "The crystal's structure or ground state is in some doubt; see the notes after the results.", "structure": {"cell": {"a": 17.548, "b": 5.352, "c": 5.332, "beta": 107.51}, "sites": [["La", "4a", 0, 0.2456, 0], ["La", "4a", 0.2249, 0.2533, 0.2355], ["Cu", "4a", 0.1126, 0.2503, 0.6165], ["Cu", "4a", 0.3627, 0.2112, 0.8295], ["O", "4a", 0.1074, 0.4655, 0.3268], ["O", "4a", 0.1182, 0.0311, 0.9031], ["O", "4a", 0.2533, 0.2741, 0.7628], ["O", "4a", 0.3628, 0.1749, 0.4472], ["O", "4a", 0.4719, 0.2769, 0.9874]], "relaxed_in": "r²SCAN+U (U = 3 eV on Cu)", "starting_structure": "a calculated one from the Materials Project"}, "values": {"mean_charges_e": {"La": 2.14, "Cu": 1.12, "O": -1.3}, "charges_of_unlike_sites_e": {"Cu1": 1.17, "Cu2": 1.07, "O1": -1.28, "O2": -1.28, "O3": -1.33, "O4": -1.29, "O5": -1.34}, "mean_basin_volumes_Å3": {"La": 18.1, "Cu": 10.0, "O": 12.7}}, "ground_state": {"method": "r²SCAN+U", "program": "our DFT code", "energy_above_hull_meV_per_atom": 72, "magnetic_order": "antiferromagnetic"}, "notes_on_the_results": {"notes": ["The remaining notes are on the crystal's structure and ground state.", "The crystal's relaxation began in space group Ima2 with 18 atoms in the primitive cell, and didn't keep that symmetry.", "Another structure of this formula, a measured one (COD 2005541) in space group Pbam, lies 54 meV per atom below the crystal.", "The pattern of the opposed spins is in doubt, since the order that was lowest in rougher runs seems to lack a change of structure by which the ground state gained."]}, "run_times": {"this_property": ["Our DFT code, r²SCAN+U single point with Bader charges (18 atoms, 200 k-points, spin-polarised): 2.0 min on 16 vCPUs (AMD EPYC)."]}}